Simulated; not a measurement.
{"formula": "Rb3ZrF7", "space_group": "Cm", "property": "spin–orbit splittings at the band edges", "method": {"name": "r²SCAN with spin–orbit coupling", "program": "dft", "known_error": "In our tests on 11 semiconductors with no atom heavier than tellurium, r²SCAN's split-off energies were typically 5% under the measured ones (in Carrier and Wei, arXiv:cond-mat/0403409), while its gaps are usually too narrow, and its spin splittings have had only one test against measurement (Sakano et al., arXiv:1205.3005)."}, "notes": ["The bands, and so the gap, were made self-consistent with spin–orbit coupling, with no atom moved.", "Coordinates of k are in the reciprocal axes of the conventional cell.", "The remaining notes are on the crystal's structure and ground state.", "The gap of a halide in r²SCAN is typically 25 to 35% too narrow, by our tests."], "caution": "The crystal's structure or ground state is in some doubt; see the notes after the results.", "structure": {"cell": {"a": 8.811, "b": 8.449, "c": 7.125, "beta": 124.28}, "sites": [["Rb", "2a", 0, 0, 0], ["Rb", "4b", 0.0044, 0.2636, 0.5062], ["Zr", "2a", 0.4548, 0, 0.9722], ["F", "2a", 0.1668, 0, 0.7643], ["F", "2a", 0.3706, 0, 0.192], ["F", "2a", 0.632, 0, 0.8669], ["F", "4b", 0.1325, 0.3351, 0.2128], ["F", "4b", 0.3792, 0.2067, 0.7813]], "relaxed_in": "r²SCAN", "starting_structure": "a calculated one from the Alexandria database"}, "values": {"r²SCAN_gap_without_the_coupling_eV": 6.81, "r²SCAN_gap_with_the_coupling_eV": 6.81, "valence_top_at": "near k = (0.03, 0.25, −0.03)", "conduction_bottom_at": "Γ", "valence_spin_splitting_meV": 9, "valence_spin_splitting_coefficient_α_eV_Å": "under 0.05", "conduction_spin_splitting_meV": 0, "conduction_spin_splitting_coefficient_α_eV_Å": "under 0.05"}, "ground_state": {"method": "r²SCAN", "program": "dft", "energy_above_hull_meV_per_atom": 0, "magnetic_order": "none"}, "notes_on_the_results": {"notes": ["Without the coupling, neither edge is a threefold level that lies clear of the other bands, so no split-off energy is given.", "Spins at the valence edge: the band's two branches lie 9.0 meV apart. The edge lies 0.188 Å⁻¹ from Γ, where time reversal makes them meet, and 7.1 meV higher than the band there. Near Γ they have no splitting that is linear in k, or one with a coefficient under 0.05 eV Å. The fit gives about 0.042, which is too small to be resolved here.", "Spins at the conduction edge: the band's two branches lie within 1 meV of each other. Near Γ they have no splitting that is linear in k, or one with a coefficient under 0.05 eV Å. The fit gives about 0.008, which is too small to be resolved here.", "The remaining notes are on the crystal's structure and ground state.", "Learned potentials relaxed some other structures of this formula and put them higher, and DFT didn't calculate them, so one may still be lower."]}, "run_times": {"this_property": ["r²SCAN+SOC single point with band energies (11 atoms, 45 k-points, with a search for the band edges over many further k-points): 16 s on 16 vCPUs (AMD EPYC)."]}}